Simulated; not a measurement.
{"title": "Infrared bands of the groups that end GaN(0001), with H on three in four of the top Ga atoms", "sort": "a face's ending", "surface": "GaN(0001), with H on three in four of the top Ga atoms", "series": [{"series": "faces that are ended with H", "what_changes": "the surface", "here": "GaN(0001), with H on three in four of the top Ga atoms"}], "method": {"structures": "The slab was cut from the bulk crystal, with 4 bilayers, and H on three in four of the back's N atoms, which fills its bands. The lowest 2 bilayers and those H are held. The slab is undoped, so the field of the crystal's spontaneous polarisation isn't screened by carriers. r²SCAN+rVV10 in our DFT code relaxed the slab. The periodic cell is 11.01 by 11.01 Å at 120°, with about 10 Å of vacuum along z. For this record each method relaxed all but the 57 held atoms again, in that same cell, by our quasi-Newton optimiser on VASP's forces, to 0.015 eV/Å unless a doubt says otherwise.", "dft": "Plane-wave PAW DFT in VASP 6.6.1, with a cutoff of 520 eV, a 2×2 mesh of k-points shifted from Γ by 0.5 and 0.5 of a step, Gaussian smearing of 0.01 eV, a dipole correction, and no spin unless a note says so. A value is r²SCAN+rVV10's unless it names another method.", "vibrations": "Each method's force constants are from central differences of its forces, at ±0.03 Å, or ±0.015 Å for an H on C, N, O, F or another H. Only the atoms whose positions are listed move: the top's ending groups, and usually the atoms that hold them. The others are held in place, and atoms that a translation of the slab relates share their constants.", "bands": "A band gathers nearby modes with one assignment, and gives their summed intensity and their mean wavenumber, weighted by the intensities of r²SCAN+rVV10's modes. Another method's modes, and those with every moving H replaced by D, are matched by overlap, and left out where that is poor. Modes under 300 cm⁻¹ aren't given, nor the slab's own, nor most that are dark because like groups move out of phase. A band's coupling is the kinetic energy that the held neighbours would have as free masses, as a share of its own. It's stated from 4%, where the band is less sure, and the band is left out from 8%, or from 30% for a ligand's own motion. Some that are given still lie among the slab's own phonons, and would mix with them.", "assignments": "Our code makes the assignments, by each bond's share of the potential energy and the bends' kinetic energies. Shares are rough for bends, and for bonds in a ring or a bridge, so a name with a share under half is unsure too. “On” lists a group's bonded neighbours, and a dash says nothing of a bond's order. A force constant is the Cartesian one between the bond's two atoms, along the bond, and not a valence one.", "intensities": "An intensity is the usual double-harmonic one, per mole of cells, for only the named directions of the field. The normal one is from the slope of the whole cell's dipole, so it includes the slab's screening, and is that for a field in the vacuum. That slope is found from the forces in fields of ±0.1 V/Å. The in-plane one sums both directions, from PBEsol's Born charges by perturbation theory, with no dipole correction. These are rough on so few k-points, and what their sum misses zero by is taken off the slab's own heavy atoms. ", "anharmonicity": "“With anharmonicity” is an estimate for stretches of H, which takes each bond as a Morse oscillator whose exponent is from DFT's forces at ±0.06 Å, with one exponent for all of a carbon's H. It's rough for hydrogen-bonded groups."}, "known_errors": ["Against 31 measured bands of groups on semiconductors, r²SCAN+rVV10's wavenumbers (with anharmonicity for stretches of H, and otherwise harmonic) are a median 0.6% off, or 12 cm⁻¹, with 12 too high. 30 are within 6%, and the worst is 7% off. Of 23 differences of 20 cm⁻¹ or more between like bands, 23 have the right sign, and their median error is 30%. That passed our marks, which were a median of 2.5%, nine in ten within 6%, four signs in five, and differences to 50%.", "Intensities weren't checked on surfaces. In 21 measured bands of 8 small gases, r²SCAN+rVV10's are a median 18% off, and lie between 0.7 and 1.6 times the measured ones, which are themselves unsure by 10 to 20%.", "On 10 structures, letting one more shell of atoms move moved the bands above 1200 cm⁻¹ by a median of under 0.1% (at most 0.9%), and moved or split the lower ones by a median 0.7% (at most 7.4%). The former's intensities of over 10 km/mol changed by a median of under 1% (at most 87%).", "On 10 structures, a cutoff of 800 eV with finer grids (or on a metal a finer k-mesh and semicore shells) moved the bands above 1200 cm⁻¹ by a median 0.4% (at most 0.9%), and moved or split the lower ones by a median 0.2% (at most 2.1%). The former's intensities of over 10 km/mol changed by a median 3% (at most 25%).", "Wavenumbers are unscaled, and are for this one structure at rest, with its periodic images moving in phase. Overtones, Fermi resonances, line widths, temperature, other conformers and sites, and coupling to groups that are held are all left out."], "on_this_surface": {"moving_atoms": "Ga₉H₉", "modes_given": "18 of 54", "bands": [{"assignment": "Ga–H stretch of GaH on three N", "at": "Ga86 Ga87 Ga88 Ga89 Ga91 Ga93 Ga94 Ga95 Ga96", "modes": 9, "harmonic_per_cm": {"r²SCAN+rVV10": 2015, "rev-vdW-DF2": 1949, "PBEsol": 1959}, "range_per_cm": [1987, 2015], "with_anharmonicity_per_cm": 1946, "harmonic_with_D_per_cm": 1435, "normal_intensity_km_per_mol": {"r²SCAN+rVV10": 250, "rev-vdW-DF2": 230, "PBEsol": 210}, "bond_Å": {"r²SCAN+rVV10": 1.548, "rev-vdW-DF2": 1.559, "PBEsol": 1.554}, "force_constant_eV_per_Å2": 13.1}, {"assignment": "bend of GaH on three N", "at": "Ga86 Ga87 Ga88 Ga89 Ga91 Ga93 Ga94 Ga95 Ga96", "modes": 9, "harmonic_per_cm": {"r²SCAN+rVV10": 550, "rev-vdW-DF2": 532, "PBEsol": 526}, "range_per_cm": [544, 576], "harmonic_with_D_per_cm": 390, "normal_intensity_km_per_mol": {"r²SCAN+rVV10": 0.0, "rev-vdW-DF2": 0.0, "PBEsol": 0.0}, "in_plane_intensity_km_per_mol": {"PBEsol": 3800}}], "strongest_left_out_for_their_coupling": ["bend of GaH on three N"], "agreement": "rev-vdW-DF2's wavenumbers lie a mean 3.3% below r²SCAN+rVV10's. PBEsol's wavenumbers lie a mean 3.6% below r²SCAN+rVV10's.", "positions_Å": "Ga86 -0.89 7.94 14.26; Ga87 1.82 19.08 14.26; Ga88 1.82 22.22 14.26; Ga89 1.82 6.38 14.26; Ga91 -0.89 14.30 14.26; Ga93 1.82 9.51 14.26; Ga94 1.82 12.73 14.26; Ga95 1.82 15.86 14.26; Ga96 -0.89 20.65 14.26; H106 -0.92 7.94 15.81; H107 1.84 19.06 15.81; H108 1.84 22.25 15.81; H109 1.84 6.35 15.81; H110 -0.92 14.30 15.81; H111 1.84 9.54 15.81; H112 1.84 12.70 15.81; H113 1.84 15.89 15.81; H114 -0.92 20.65 15.81"}, "run_times": ["r²SCAN+rVV10 relaxation in VASP, after a rough warm-up in PBEsol (114 atoms): 1,212 s on 32 vCPUs (AMD EPYC).", "r²SCAN+rVV10 force constants and dipole derivatives by finite differences in VASP, after a rough warm-up in PBEsol, 2 runs (114 atoms): 4,226 to 12,987 s each on 32 vCPUs (AMD EPYC).", "r²SCAN+rVV10 forces in two fields along the normal in VASP, after a rough warm-up in PBEsol (114 atoms): 1,348 s on 32 vCPUs (AMD EPYC).", "rev-vdW-DF2 relaxation in VASP, after a rough warm-up in PBEsol (114 atoms): 1,089 s on 32 vCPUs (Intel Xeon).", "rev-vdW-DF2 force constants and dipole derivatives by finite differences in VASP, after a rough warm-up in PBEsol (114 atoms): 11,132 s on 32 vCPUs (AMD EPYC).", "rev-vdW-DF2 forces in two fields along the normal in VASP, after a rough warm-up in PBEsol (114 atoms): 1,076 s on 32 vCPUs (AMD EPYC).", "PBEsol relaxation in VASP, after a rough warm-up in PBEsol (114 atoms): 1,651 s on 16 vCPUs (AMD EPYC).", "PBEsol force constants and dipole derivatives by finite differences in VASP, after a rough warm-up in PBEsol (114 atoms): 10,258 s on 16 vCPUs (AMD EPYC).", "PBEsol Born charges by perturbation theory in VASP, after a rough warm-up in PBEsol (114 atoms): 9,896 s on 16 vCPUs (AMD EPYC).", "PBEsol forces in two fields along the normal in VASP, after a rough warm-up in PBEsol (114 atoms): 1,346 s on 16 vCPUs (AMD EPYC)."]}